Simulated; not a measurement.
{"formula": "In3Te4", "space_group": "R-3m", "property": "dilute substitutional solute", "of": {"solute": "Pt"}, "method": {"name": "r²SCAN+rVV10 supercell, relaxed in a fixed cell and corrected for its strain", "program": "dft", "known_error": "In pure non-magnetic metals, plain r²SCAN missed 22 measured heats of solution by 0.13 eV on average and up to 0.5, 32 changes of volume by 0.6 Å³ and up to 3.8, with transition metals' the worst, and 18 bindings with a vacancy by 0.07 eV and up to 0.2, and all three heats at saturation were 0.3 to 0.7 eV too high; no compound was checked."}, "notes": ["One atom of Pt took the place of one of In or Te in a supercell of 49 atoms that repeats every 11.3 Å, and the atoms were relaxed in the fixed cell. Each of four unlike sites was calculated.", "An element's sites are numbered in the order in which the structure lists them.", "The values leave out spin–orbit coupling."], "values": {"replaces": "In", "site": ["In", "3a", 0, 0, 0], "heat_of_solution_from_its_element_eV": -0.12, "chemical_potential_of_the_replaced_atom_for_that_heat_from_its_element_eV": -0.52, "heat_of_solution_at_saturation_eV": 0.62, "change_of_volume_Å3_per_solute_atom": -2.3}, "structure": {"cell": {"a": 4.279, "c": 41.023}, "sites": [["In", "3a", 0, 0, 0], ["In", "6c", 0, 0, 0.4257], ["Te", "6c", 0, 0, 0.1279], ["Te", "6c", 0, 0, 0.2907]], "relaxed_in": "r²SCAN+rVV10", "starting_structure": "a calculated one from the Materials Project"}, "ground_state": {"method": "r²SCAN+rVV10", "program": "dft", "energy_above_hull_meV_per_atom": 23, "magnetic_order": "none"}, "notes_on_the_results": {"notes": ["Its heat of solution on In1 is −0.12 eV, counted from fcc Pt (space group Fm-3m), so dissolving it gives off heat. By these energies the host lies above a mixture of other phases, and so can't grow in equilibrium. The conditions that those would set stand in for its growth, with a chemical potential, counted from the element at 0 K, of −0.52 eV for In. The heat would be 0.05 eV on In2, 0.70 eV on Te1 and 0.88 eV on Te2. At saturation the heat on In1 is 0.62 eV, with chemical potentials, counted from the elements at 0 K, of −0.75 eV for Pt and −0.52 eV for In, in equilibrium with solid InTe (structure by analogy), solid In₇Te₁₀ from the Materials Project and solid PtInTe (structure by analogy). That heat depends on how stable solid InTe and solid PtInTe really are, for which only a predicted structure was used. The higher the heat at saturation, the less dissolves. The host lies 23 meV per atom above its competing phases of other formulas, and is taken as level with them for the chemical potentials, which is a convention: setting them by the host and some of those phases could move a heat by many times that much.", "With the Pt on In1, relaxing moves the nearest atoms: 6 Te by between 0.38 Å inwards and 0.16 Å outwards. The Pt stays on the site, and as nearest neighbours has 6 Te at 2.65 to 3.18 Å. By the cell's stress and the host's bulk modulus, each atom of Pt would shrink the crystal by 2.3 Å³, or 7% of a mean atom's volume. The Pt has next to no moment.", "On In2 the Pt would change the volume by −12.9 Å³, and has 6 Te at 2.72 to 2.78 Å. On Te1 it would change the volume by −11.4 Å³, ends 1.45 Å off the site, and has 3 In at 2.62 Å and 3 Te at 2.83 Å. On Te2 it would change the volume by −9.4 Å³, and has 6 In at 2.70 to 2.83 Å.", "No site between the atoms was calculated. Each cell was relaxed again after the Pt had been pushed 0.3 Å off its place, so that no symmetry could hold it. That gained no more than 0.02 eV. A lower form may still have been missed. Zero-point motion and the entropy of vibrations are left out."]}, "run_times": {"this_property": ["Choice of a supercell: 3 s on 16 vCPUs (Intel Xeon).", "r²SCAN+rVV10 single point (7 atoms, 700 k-points): 28 s on 16 vCPUs (AMD EPYC).", "r²SCAN+rVV10 single point, 10 runs: from 28 s (7 atoms, 700 k-points) to 3.7 min (49 atoms, 100 k-points) on 16 vCPUs (AMD EPYC), summing to 21 min.", "r²SCAN+rVV10 relaxation in a fixed cell, 12 runs (49 atoms, 18 k-points): from 46 s (5 steps) to 3.1 min (12 steps) on 16 vCPUs, summing to 21 min.", "Together these used 11 vCPU-hours.", "Its runs, timed or not, include those on the perfect crystal, but not any shared ones behind its elements' energies and its competing phases."]}}